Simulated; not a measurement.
{"what": "Modifying a surface, as before an etch: added HF, on AlN(0001), with OH on three in four of the top Al atoms and H₂O on the rest", "coverage": "2 HF molecules in the cell, which is 2.0 per nm², or 1/6 for each (1×1) cell of the unreconstructed face", "series": "The coverage changes, through 1, 2, 4, 6 and 8 in the cell.", "method": "Plane-wave PAW DFT in our DFT code, with a smooth cutoff centred on 570 eV, a Γ-centred 2×2 mesh, a dipole correction, and Gaussian smearing of 0.02 eV, extrapolated to zero. Slabs and gases were relaxed in r²SCAN+rVV10. RPBE, rev-vdW-DF2 and HSE06 are single points on the r²SCAN+rVV10 structures and lattice, and of those only rev-vdW-DF2 has dispersion. The cell keeps the untreated lattice, so a modified layer can be strained. Energies have no zero-point, thermal or spin–orbit terms, and none is a barrier. Each slab's energy had a search for lower electronic states, spin-polarised ones included (a lighter one in HSE06). Each gas is the lowest of a few shapes, in each functional's own lowest spin, which needn't be the measured ground state.", "starting_surface": "Al₄₈H₂₄N₄₈O₁₂, over 100.1 Å². The slab was cut from the bulk crystal, with 4 bilayers, and H on three in four of the back's N atoms, which fills its bands. The lowest 2 bilayers and those H are held. The top's arrangement is the lowest in DFT of several that annealing with the learned potential PET-MAD-S proposed. The slab is undoped, so the field of the crystal's spontaneous polarisation isn't screened by carriers. Its lowest empty level lies at its back, which narrows its gap and can take an adsorbate's electron.", "search": "Basin hopping with short anneals, on the learned potentials PET-MAD-XS and PET-MAD-S (1.6), which have no spin, tried 3,408 structures, with the added atoms on the surface, in its bonds and beneath it. From the lowest, 400 more were tried on another learned potential. The lowest structures at a neighbouring coverage (after a further search) and with other added elements were also tried here, first on a learned potential. The structure shown was missed by this coverage's own search, and found by a further search from a neighbouring coverage's lowest. The surface's own atoms could move, but none was added or lost. A structure didn't count if a molecule had come off (but for a hydride that hydrogen bonds hold), if two like added atoms had bonded, if one lay among the held atoms, or if it stood over 6 Å above the starting top. DFT calculated 23 of them and relaxed 18, with PET-MAD-S choosing the optimiser's steps. The lowest in this cell needn't be the real surface's form, nor one that it can reach.", "known_errors": "This surface's values haven't been checked against measurements. On elemental metals, r²SCAN+rVV10 overbound 14 measured adatoms by a mean 12% of their bonds (0.41 eV), and RPBE erred by 5%. Against nine measured enthalpies of reactions among main-group gases, the bare electronic energies were off by a mean 2% (0.16 eV) in r²SCAN+rVV10, 8% in RPBE, 5% in rev-vdW-DF2 and 2% in HSE06. Against four of tungsten's fluorides, which also lack spin–orbit coupling, r²SCAN+rVV10 overbound by a mean 7% (0.9 eV). Removal energies haven't been checked against measurements, and aren't etch rates. They can jump by several eV between coverages, with how well the hole heals. Of about 1,600 whose remaining atoms another calculation also reached, a fifth were over 10% lower with the rest in its lowest known form. RPBE's removal energies can be far below the others'. In one test each on Si, TiN and HfO₂, relaxing the slabs in RPBE at its own volume raised them by 1, 5 and 19% (up to 0.65 eV), which closed under a fifth of that difference. A second search, twice as hard and from another seed, ended over 0.05 eV a cell above or below the first in 3 of 78 plain overlayers, and in 33 of 76 rebuilt layers. Those 33 differed by a median 3% of the mean reaction energy (0.04 eV), and four by over 10%. On the same structures and one k-point, VASP differed from our DFT code by a mean 0.7% in both 173 reaction energies (0.01 eV) and 100 removal energies (0.03 eV). Lower structures can still have been missed. A rebuilt layer's shift of levels depends on the structure that its search ended in, which all the methods share. In 76 such layers a second search moved it by a mean 22% (0.24 eV) in r²SCAN+rVV10, and by up to 2 eV, with a change of sign. It moved 78 plain overlayers' shifts by a mean 4%, and seven of those by 0.05 to 0.5 eV.", "lowest_structure_in_r²SCAN+rVV10": "Back bonds broken in the cell: 3. Added atoms that lie beneath a neighbour, other than H on N, O or a halogen: 0. Atoms other than H, N, O, S and halogens that lie over 1.2 Å from the starting places that they best match: 1 Al (up to 4.7 Å; 1 lifted by over 1.5 Å, and at most 2.8). Still whole: 0 of the 2 HF. New bonds to the starting surface's terminal groups aren't counted, though those can take part. The starting surface had 1 H₂O more.", "reaction_energies_eV (negative is downhill)": [{"reaction": "HF(g) → HF(surface, split or whole)", "methods_on_its_sign": "they agree"}], "taking_off_an_atom": {"about": "The energy to take one atom of the surface into the gas, alone or with ligands from within 5 Å. PET-MAD-S ranked up to 12 unlike atoms that have enough within that reach, mostly with only their own and the nearest others, and DFT relaxed what the easiest of those left behind. That had no further search, so each value is an upper bound on its reaction's energy in this cell. A lone atom was taken from a modified site. Bonds and moves are net changes, since a like atom can drop into the hole. Only these products were tried.", "from_this_surface": [{"leaves_as": "NH₃(g)", "its_unpaired_electrons_in_r²SCAN+rVV10": 0, "energy_eV": {"RPBE": -0.09, "rev-vdW-DF2": 0.38, "HSE06": 0.26}, "methods_on_the_sign": "they disagree, though the two with dispersion agree", "bonds_cut": {"Al–N": 4, "N–H": 1, "O–H": 2}, "net_bonds_gained_by_the_rest": {"Al–O": 4}, "its_ligands": "It had none of its 3 ligands, and took 3 from other atoms.", "atoms_tried": 12, "largest_move_of_the_rest_Å": 4.65}]}, "the_modified_layer": {"about": "All in r²SCAN+rVV10, as means over each group. For the surface's own atoms, two numbers are the values before and after the modification. Bonds are judged by distance. A back bond joins two of the starting surface's atoms, other than H and terminal groups, and counts as broken once it's 25% longer or another atom has gone into it. ICOHP (more negative for a stronger covalent bond, and not a bond energy) and the bond order ICOBI come from our DFT code's own, still provisional projection, and compare only between bonds of the same elements. Bader's charges are left out where their basins are in doubt. Löwdin's depend on the projection, and show only trends. The starting surface already has atoms like the added ones, so which count as added, here and in the structure, goes only by matching their places, and differs from the net change. That also counts any contact that has only slipped across our limit for a bond, with hardly a move.", "added_atoms": [{"atoms": "2 F, bonded to 1 Al", "height_over_those_Å": 1.58, "Bader_charge_e": -0.89, "Löwdin_charge_e": -0.55, "F–Al": {"length_Å": 1.677, "ICOHP_eV": -7.37, "ICOBI": 0.59}}, {"atoms": "2 H, bonded to 1 N", "height_over_those_Å": 0.46, "Bader_charge_e": 0.32, "Löwdin_charge_e": 0.27, "H–N": {"length_Å": 1.015, "ICOHP_eV": -9.52, "ICOBI": 0.86}}], "net_change_in_the_count_of_H_atoms, by_their_bonds_to_atoms_other_than_H": {"H on N": 3, "H on O": -1}, "lowest_and_highest_added_atom_over_the_starting_top_Å": [-2.48, 1.85], "mean_distance_to_the_nearest_like_added_atom_Å": {"H": 1.79, "F": 6.02}, "the_surface's_atoms": [{"atoms": "1 Al, bonded to 1 F of the added atoms", "rise_Å": 0.04, "Bader_charge_e": [2.52, 2.53], "change_of_Löwdin_charge_e": 0.05, "back_bonds_an_atom": {"before": 3.0, "kept": 3.0}, "kept_back_bonds": {"to": "N", "length_Å": [1.874, 1.888], "ICOHP_eV": [-5.86, -5.61], "ICOBI": [0.637, 0.598]}}, {"atoms": "1 lifted Al, bonded to 1 F of the added atoms", "rise_Å": 2.79, "Bader_charge_e": [2.52, 2.61], "change_of_Löwdin_charge_e": 0.29, "back_bonds_an_atom": {"before": 3.0, "kept": 0.0, "broken": 3.0}}, {"atoms": "2 N, bonded to 1 H of the added atoms", "rise_Å": 0.01, "Bader_charge_e": [-2.49, -2.0], "change_of_Löwdin_charge_e": 0.11, "back_bonds_an_atom": {"before": 4.0, "kept": 3.0, "broken": 1.0}, "kept_back_bonds": {"to": "Al", "length_Å": [1.889, 1.9], "ICOHP_eV": [-5.66, -5.48], "ICOBI": [0.602, 0.568]}}], "broken_back_bonds_in_the_cell": 3, "held_by_hydrogen_bonds_alone": {"H₂O": 1}}, "levels_eV": {"about": "The edges are the highest filled and lowest empty levels on the mesh, from the vacuum over the top face. The whole slab's are often states of its untreated back, so the upper half's take only levels with a third or more of their weight above about the starting slab's middle, and can jump by 1 eV or more as a level crosses that share. They are a thin slab's, which may be surface states, and aren't the bulk's ionisation energy or electron affinity.", "edges": {"r²SCAN+rVV10": {"before": {"whole_slab": [-6.9, -3.38], "upper_half": [-6.9, -1.67]}, "after": {"whole_slab": [-7.53, -4.27], "upper_half": [-7.53, -2.53]}}, "HSE06": {"before": {"whole_slab": [-7.54, -3.5], "upper_half": [-7.54, -1.61]}, "after": {"whole_slab": [-8.37, -4.41], "upper_half": [-8.37, -2.44]}}}, "rise_of_the_vacuum_level_over_the_held_atoms'_potential": {"RPBE": 0.86, "rev-vdW-DF2": 0.86, "HSE06": 0.91}}, "other_structures": {"others_that_r²SCAN+rVV10_relaxed_to_within_0.01_to_0.2_eV_a_cell": 3, "some_with_other_sites_or_bonds (which needn't be the next lowest)": [{"r²SCAN+rVV10_energy_above_this_one_eV_a_cell": 0.94, "added_atoms": "2 F bonded to 1 Al; 2 H bonded to 1 O. Broken bonds of the surface's own: 0."}]}, "structure": {"about": "Relaxed in r²SCAN+rVV10, in Cartesian Å, and without its 57 deepest atoms.", "cell": [[10.752, 0.0, 0.0], [-5.376, 9.311, 0.0], [0.0, 0.0, 31.0]], "added": ["F -2.41 5.87 15.22", "F 7.22 0.03 12.73", "H -4.10 8.42 10.91", "H 1.29 0.90 10.89"], "others": ["H 0.22 5.47 15.29", "O 0.08 6.11 14.59", "O -0.20 9.16 14.46", "H 0.76 9.15 14.35", "H 0.88 6.10 13.94", "H 4.90 0.67 13.93", "Al -1.65 6.13 13.75", "H -0.62 8.27 13.55", "H 4.11 4.86 13.40", "H 6.60 6.05 13.34", "H 9.22 1.66 13.34", "H 6.65 3.34 13.33", "H 1.12 2.54 13.26", "H 4.37 8.61 13.25", "H 2.67 6.79 13.15", "H 3.59 2.12 13.14", "H -2.01 3.98 12.95", "O 1.94 6.21 12.86", "O 4.34 7.73 12.84", "O 4.39 1.65 12.84", "O 1.91 2.90 12.84", "O -3.36 6.27 12.83", "O -1.04 7.55 12.83", "O -0.74 1.50 12.82", "O 7.43 3.12 12.79", "O 4.84 4.74 12.79", "O -1.25 4.63 12.79", "Al 1.81 3.15 11.13", "Al 4.40 7.74 11.11", "Al 4.52 1.63 11.11", "Al 1.81 6.21 11.11", "Al 9.81 1.55 11.09", "Al 4.51 4.67 11.09", "Al -0.86 7.71 11.08", "Al 7.19 6.14 11.07", "Al 7.17 3.09 11.06", "Al 7.18 0.00 11.05", "Al -0.92 4.63 11.02", "H 2.83 0.01 10.92", "N 0.88 4.67 10.50", "N 0.91 7.75 10.47", "N 3.58 3.13 10.46", "N 3.73 0.00 10.46", "N 6.28 1.55 10.46", "N 6.20 7.63 10.45", "N 3.58 6.19 10.44", "N 6.29 4.64 10.43", "N 3.58 9.31 10.43", "N -1.79 6.21 10.43", "N 0.83 1.67 10.43", "N 8.95 3.09 10.42", "Al 0.90 4.66 8.59", "Al 0.90 7.76 8.59", "Al 3.58 3.11 8.58", "Al 3.58 6.20 8.57", "Al 6.27 1.55 8.57", "Al 6.27 4.65 8.57", "Al 3.59 9.31 8.56", "Al 3.59 0.00 8.56", "Al -1.79 6.21 8.56", "Al 6.26 7.75 8.56", "Al 8.96 3.10 8.55", "Al 0.89 1.56 8.55", "N -3.58 9.31 7.98", "N -0.89 4.65 7.96", "N 4.48 1.56 7.96", "N 1.79 6.21 7.96", "N 1.79 3.11 7.96", "N 1.79 9.31 7.95", "N -0.89 7.76 7.95", "N 4.48 7.76 7.95", "N 7.17 6.21 7.95", "N 4.48 4.66 7.95", "N 7.17 3.10 7.94", "N -0.89 1.55 7.94"]}, "run_times": ["r²SCAN+rVV10 relaxation of the starting surface in our DFT code, with other functionals' single points (132 atoms): 369 s on 16 vCPUs (AMD EPYC).", "r²SCAN+rVV10 relaxations of a gas in our DFT code, with other functionals' single points, 2 runs (2 to 4 atoms): 56 to 1,851 s each on 8 vCPUs (AMD EPYC).", "r²SCAN+rVV10 relaxations with the treatment undone, in our DFT code (132 atoms): 162 s on 16 vCPUs (AMD EPYC 9755).", "HSE06 single points in our DFT code, from r²SCAN+rVV10's states, 2 runs (132 to 136 atoms): 39 to 64 s each on one H100.", "basin hopping on the learned potentials PET-MAD-XS and PET-MAD-S (1.6), 5 runs (136 atoms): 1,357 to 2,618 s each on 16 vCPUs (AMD EPYC, Intel Xeon).", "random changes to structures, with no calculation, 2 runs: 9 s each on 4 vCPUs (AMD EPYC, Intel Xeon).", "relaxations with a learned potential, and not DFT, 5 runs (136 atoms): 2 to 40 s each on one shared H100.", "r²SCAN+rVV10 relaxations of a coverage's candidates in our DFT code, with other functionals' single points, 2 runs (136 atoms): 673 to 2,200 s each on 16 vCPUs (AMD EPYC, AMD EPYC 9755).", "r²SCAN+rVV10 relaxations of the surfaces that products leave behind, in our DFT code, with other functionals' single points (132 atoms): 606 s on 16 vCPUs (AMD EPYC 9755)."]}